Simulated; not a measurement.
{"formula": "ZrGe2O6", "space_group": "C2/c", "property": "point defect", "of": {"defect": "Cl on O's site", "site": ["O", "8f", 0.1339, 0.492, 0.9538]}, "method": {"name": "HSE06 supercell at one k-point, with the atoms held where r²SCAN left them after a search in PBEsol, and corrected for its size", "program": "VASP 6.6.1, with our DFT code for the band gap and the permittivities, and pydefect 0.10.1 for the correction"}, "notes": ["Only the nearest neighbours are listed, so longer bonds may be left out.", "The remaining notes are on the crystal's structure and ground state.", "The gap in r²SCAN is typically 20 to 30% too narrow, by our tests."], "caution": "Some of these results are doubtful; see the notes after them.", "structure": {"cell": {"a": 10.239, "b": 9.358, "c": 5.659, "beta": 109.38}, "sites": [["Zr", "4e", 0, 0.1094, 0.25], ["Ge", "8f", 0.2014, 0.4182, 0.2507], ["O", "8f", 0.1159, 0.0618, 0.6303], ["O", "8f", 0.1339, 0.492, 0.9538], ["O", "8f", 0.1455, 0.2426, 0.23]], "relaxed_in": "r²SCAN", "starting_structure": "a calculated one from the Alexandria database"}, "values": {"host_band_gap_eV": 6.05, "stable_charges": [1, -1], "transition_levels": [{"charges": "+1/-1", "above_valence_band_eV": 4.13, "below_conduction_band_eV": 1.92}]}, "ground_state": {"method": "r²SCAN", "program": "our DFT code", "energy_above_hull_meV_per_atom": 69, "magnetic_order": "none"}, "notes_on_the_results": {"notes": ["Charges from +1 to −1 were calculated, in a supercell of 72 atoms whose images lie 10.2 Å apart. There, at one mean-value k-point, away from Γ, VASP relaxed 14 defect structures with PBEsol, and then, with r²SCAN, the best at each charge that the defect held. A relaxation stops, often at its first step in the second functional, once it is predicted to gain under 4 meV more in the first or 8 meV in the second, and that gain is counted. One that runs out of steps may have up to 50 meV left. The size correction (after Kumagai and Oba) uses a static permittivity of 7.7 to 9.5 by axis. Of three sites it is on the one that is lowest at a charge of +1, by 0.10 and 0.37 eV in PBEsol. Its other charges were started only there, and on another site its levels may differ.", "VASP then ran HSE06 on three of the defect's structures and on the perfect cell, with the atoms held. Those are the states that were stable in r²SCAN or might become so, and the hybrid hasn't tested any other charge. The valence-band top is the perfect cell's highest level, moved by r²SCAN's step from its k-point to the true top, and the gap of 6.1 eV is HSE06's by our DFT code.", "As the Fermi level rises through the gap, the defect's charge goes from +1 to −1. (+1/−1) lies 4.13 eV above the valence-band top and 1.92 eV below the conduction-band bottom. It takes more than one electron at once (negative U), and there the charge 0 lies 0.27 eV higher.", "Counting from the valence-band top, the study from r²SCAN's energies, in the same gap, has (+1/−1) at 4.02 eV.", "At a charge of +1, it has 2 Ge at 2.20 to 2.47 Å, where O had 2 Ge at 1.74 Å, and lies 0.6 Å off the site, and one Ge atom has moved 0.7 Å away from the defect's site. At a charge of −1, it has 1 Ge at 2.08 Å, where O had 2 Ge at 1.74 Å (of which 1 Ge is now 3.42 Å away), and lies 0.9 Å off the site, and one Ge atom has moved 1.5 Å away from the defect's site.", "At a charge of +1 and −1 at least one starting structure didn't settle, or rearranged the whole cell, and is left out.", "HSE06 often makes so wide a gap too narrow, by a few tenths of an eV or, in the widest, by over 2 eV, so levels may lie further from one edge or both than is given, and one just inside the true gap may be missed."], "on_the_method": {"known_error": "Twenty donors' levels were 0.13 eV from measured ones on average, but the eight deeper than 0.1 eV were 0.3 off and the worst 1.2."}}, "run_times": {"this_property": ["Our DFT code, r²SCAN single point (18 atoms, 36 k-points): 9 s on 4 vCPUs (AMD EPYC).", "Our DFT code, HSE06 single point with band energies (18 atoms, 24 k-points, bands at 1 k-point): 59 s on 16 vCPUs (AMD EPYC).", "Our DFT code, r²SCAN single point with band energies (18 atoms, 75 k-points, bands at 4 k-points): 16 s on 4 vCPUs (AMD EPYC).", "Our DFT code, r²SCAN DFPT Γ-point phonons, permittivity and Born charges with their ground state (18 atoms, 36 k-points, further k-points of its own for the field's response): 51 s on 16 vCPUs (AMD EPYC).", "pydefect, finite-size charge corrections, 15 runs: 2 to 3 s each on 4 vCPUs (AMD EPYC), summing to 37 s.", "Its runs, timed or not, include those on the perfect crystal, and the semilocal search for the defect's structures."]}}